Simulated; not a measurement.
{"formula": "Y2Nb4Al3N3", "space_group": "C2/c", "property": "Bader charges", "method": {"name": "r²SCAN, with Bader's analysis of the density", "program": "our DFT code", "known_error": "In our tests on over 100 crystals, our DFT code's and VASP's mean charges of an element differed by 0.01 e in the median, and by about 0.3 e at most, in perchlorates, where our DFT code's match a calculation with all the electrons."}, "notes": ["A Bader charge is not an oxidation state: in a salt it's usually smaller, and in an alloy it also counts how the atoms share the space.", "Our own script averages the atoms' charges, and gives any maximum of the density on a bond between two like atoms of a non-metal or metalloid to those atoms.", "Electrons between the atoms, as in an electride, count as an atom's unless the density has a maximum there."], "values": {"mean_charges_e": {"Y": 1.64, "Nb": 0.95, "Al": -0.59, "N": -1.77}, "mean_basin_volumes_Å3": {"Y": 14.8, "Nb": 15.7, "Al": 20.5, "N": 11.3}}, "structure": {"cell": {"a": 9.65, "b": 5.598, "c": 14.246, "beta": 103.21}, "sites": [["Y", "8f", 0.0414, 0.0795, 0.8859], ["Nb", "8f", 0.1096, 0.4137, 0.0773], ["Nb", "8f", 0.2257, 0.4204, 0.4224], ["Al", "4e", 0, 0.4299, 0.25], ["Al", "8f", 0.2445, 0.1614, 0.2507], ["N", "4c", 0.25, 0.25, 0], ["N", "8f", 0.0821, 0.2441, 0.5]], "relaxed_in": "r²SCAN", "starting_structure": "a calculated one from the Open Quantum Materials Database"}, "ground_state": {"method": "r²SCAN", "program": "our DFT code", "energy_above_hull_meV_per_atom": 125, "magnetic_order": "none"}, "run_times": {"this_property": ["Our DFT code, r²SCAN single point with Bader charges (24 atoms, 243 k-points): 41 s on 16 vCPUs (Intel Xeon)."]}}